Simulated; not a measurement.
{"material": "WN on SiGe(001)", "family": "metallic compounds on silicon and germanium", "design": {"semiconductor": "SiGe", "face": "(001)", "contact": "WN"}, "name": "WN on SiGe(001)", "semiconductor": "SiGe", "semiconductor_face": "(001)", "contact": "WN", "contact_structure": "WC type", "contact_space_group": "P-6m2", "spin": "none, so any magnetic order is left out", "terminating_element": null, "segregated_element": null, "method": "Periodic cells of alternating semiconductor and contact, each with two interfaces and its own orientation of the contact, which takes the strain. The learned potential PET-MAD chose each cell's endings and arrangement. Our DFT code then relaxed all but the semiconductor's middle in r²SCAN (PAW, 480 eV). A barrier joins r²SCAN's Fermi level to the bulk's HSE06 band edges through the electrostatic potential in that middle, with spin–orbit coupling in the valence edge. It and the interface energy are means of the cell's two interfaces. The interface energy is against the bulk semiconductor and the strained contact, whose strain energy is the learned potential's, at the chemical potentials given, which are in the middle of any range that is left free, and against the pure element for any added atoms. That with no reservoir has each cell at the potentials that favour it least, of those that the two crystals allow. A relaxation has settled once its forces are under 0.12 eV/Å and the next step promises under 0.03 eV, or once they are under 0.35 eV/Å and two steps have gained under 0.03 eV.", "check_against_measurements": {"summary": "This method failed its comparison with measurements on such contacts. Against published barriers of 12 compound contacts on Si and Ge, half of them sputtered nitrides and most with one reading, it was 0.30 eV off (root mean square). The difference between two contacts was 0.36 eV off, which is worse than the 0.26 eV of predicting none, and had the right sign in only 7 of 18 pairs that differ by 0.2 eV or more. Three of the nitrides, including the worst miss, had an amorphous layer at the interface, which the calculation lacks, but it fails without them too. SiGe and interface energies are unchecked. So these values are this method's, and aren't known to be a real contact's.", "properties": {}}, "notes": ["every interface is clean and at 0 K; the search lets the outer 3 to 4 Å of each crystal mix, which for a reactive metal can take up most or all of the contact, as that may be only 11 Å thick", "the search is short and can miss the lowest arrangement, and the barriers have no image lowering or band bending", "the k-mesh is shifted to leave out the zone's centre, so states at a band's very edge aren't sampled; a negative barrier means that the Fermi level lies in the band, and its size is rough", "VASP supplied the band edges' small steps from the k-mesh to the true extrema, and the spin–orbit shift", "SiGe is an ordered crystal, which stands for the alloy with equal parts"], "caution": "Some of these results are doubtful; see the notes after them.", "electron_barrier_eV": 0.61, "hole_barrier_eV": 0.42, "hse06_band_gap_eV": 1.03, "interface_energy_J_per_m2": -1.42, "interface_energy_with_no_reservoir_J_per_m2": -1.23, "values_are": "means over the cells", "cells_without_a_result": 0, "barrier_standard_error_eV": 0.14, "barrier_standard_error_is": "from the 0.14 eV by which such a contact's cells usually scatter", "chemical_potentials_against_the_elements_eV": {"Si": 0.01, "Ge": 0.01, "W": -0.16, "N": -0.16}, "cells": [{"contact_face": "(0001)", "contact_strains_percent": [2.9, -1.0], "area_angstrom2": 107.6, "formula": "Ge63N75Si72W60", "electron_barrier_eV": 0.61, "hole_barrier_eV": 0.42, "interface_energy_J_per_m2": -1.42, "k_mesh": [4, 2, 1], "largest_force_eV_per_angstrom": 0.107, "relaxation_settled": true, "thickest_mixed_layer_angstrom": 0.0, "contact_atoms": 135, "contact_atoms_over_3.6_angstrom_from_the_semiconductors": 75, "structure_from_the_learned_potential": {"lattice_angstrom": [[3.921, 7.841, 0.0], [-11.762, 3.921, 0.0], [3.226, -1.361, 39.214]], "species": ["N", "N", "N", "N", "N", "N", "N", "N", "N", "N", "N", "N", "N", "N", "N", "W", "W", "W", "W", "W", "W", "W", "W", "W", "W", "W", "W", "W", "W", "W", "N", "N", "N", "N", "N", "N", "N", "N", "N", "N", "N", "N", "N", "N", "N", "Si", "Si", "Si", "Si", "Si", "Si", "Si", "Si", "Ge", "Ge", "Ge", "Ge", "Ge", "Ge", "Ge", "Si", "Si", "Si", "Si", "Si", "Si", "Si", "Ge", "Ge", "Ge", "Ge", "Ge", "Ge", "Ge", "Si", "Si", "Si", "Si", "Si", "Si", "Si", "Ge", "Ge", "Ge", "Ge", "Ge", "Ge", "Ge", "Si", "Si", "Si", "Si", "Si", "Si", "Si", "Ge", "Ge", "Ge", "Ge", "Ge", "Ge", "Ge", "Si", "Si", "Si", "Si", "Si", "Si", "Si", "Ge", "Ge", "Ge", "Ge", "Ge", "Ge", "Ge", "Si", "Si", "Si", "Si", "Si", "Si", "Si", "Ge", "Ge", "Ge", "Ge", "Ge", "Ge", "Ge", "Si", "Si", "Si", "Si", "Si", "Si", "Si", "Ge", "Ge", "Ge", "Ge", "Ge", "Ge", "Ge", "Si", "Si", "Si", "Si", "Si", "Si", "Si", "Ge", "Ge", "Ge", "Ge", "Ge", "Ge", "Ge", "Si", "Si", "Si", "Si", "Si", "Si", "Si", "Ge", "Ge", "Ge", "Ge", "Ge", "Ge", "Ge", "Si", "Si", "Si", "Si", "Si", "Si", "Si", "Si", "N", "N", "N", "N", "N", "N", "N", "N", "N", "N", "N", "N", "N", "N", "N", "W", "W", "W", "W", "W", "W", "W", "W", "W", "W", "W", "W", "W", "W", "W", "N", "N", "N", "N", "N", "N", "N", "N", "N", "N", "N", "N", "N", "N", "N", "W", "W", "W", "W", "W", "W", "W", "W", "W", "W", "W", "W", "W", "W", "W", "N", "N", "N", "N", "N", "N", "N", "N", "N", "N", "N", "N", "N", "N", "N", "W", "W", "W", "W", "W", "W", "W", "W", "W", "W", "W", "W", "W", "W", "W"], "cartesian_positions_angstrom": [[-3.899, 9.797, -16.169], [2.124, 5.381, -16.12], [-2.064, 2.475, -16.116], [-6.765, 9.576, -16.109], [-4.952, 2.242, -16.085], [-9.39, 4.336, -16.075], [-0.767, 5.126, -16.088], [-3.66, 4.823, -16.063], [0.828, 2.755, -16.071], [0.518, 7.719, -16.043], [-6.504, 4.615, -16.031], [-2.354, 7.442, -16.035], [3.429, 7.978, -16.037], [-5.22, 7.179, -16.013], [-8.048, 6.932, -16.005], [-7.901, 3.606, -14.735], [-2.16, 4.102, -14.694], [0.746, 4.433, -14.692], [-8.152, 8.642, -14.66], [-5.3, 8.864, -14.656], [2.015, 7.006, -14.635], [-3.477, 1.55, -14.635], [-0.6, 1.788, -14.633], [-2.421, 9.113, -14.646], [-3.74, 6.46, -14.617], [-9.431, 5.978, -14.605], [-6.818, 11.199, -14.586], [-0.906, 6.782, -14.571], [-5.072, 3.845, -14.56], [-6.589, 6.261, -14.49], [-3.917, 9.821, -13.549], [2.096, 5.366, -13.487], [-2.081, 2.491, -13.478], [-6.774, 9.557, -13.461], [-4.974, 2.196, -13.443], [-0.777, 5.084, -13.448], [0.799, 2.751, -13.44], [0.499, 7.726, -13.359], [3.421, 7.95, -13.36], [-3.62, 4.706, -13.356], [-8.116, 7.055, -13.321], [-9.26, 4.299, -13.328], [-6.636, 4.509, -13.304], [-2.487, 7.489, -13.305], [-5.102, 7.278, -13.294], [-7.917, 4.076, -12.079], [-3.826, 7.703, -12.069], [-0.883, 4.657, -11.754], [0.868, 3.188, -11.75], [-3.208, 4.215, -11.679], [-8.56, 7.572, -11.671], [3.138, 7.73, -11.637], [0.769, 7.977, -11.634], [-3.917, 9.811, -10.73], [-3.814, 2.15, -10.552], [-7.952, 9.635, -10.552], [-3.88, 6.017, -10.341], [-7.891, 5.756, -10.336], [-0.05, 6.224, -10.225], [0.067, 1.614, -10.214], [-5.883, 9.746, -9.237], [-5.878, 2.038, -9.231], [-5.883, 5.89, -9.077], [-1.953, 2.039, -8.993], [1.957, 5.812, -8.986], [-2.001, 6.083, -8.888], [-9.757, 5.683, -8.874], [-5.893, 7.858, -7.708], [-5.866, 3.922, -7.703], [1.96, 7.846, -7.636], [-1.937, 4.01, -7.61], [-9.822, 7.76, -7.604], [-1.976, 8.04, -7.603], [-9.784, 3.726, -7.592], [-0.003, -0.019, -6.242], [-0.001, 3.922, -6.218], [-7.808, 3.89, -6.253], [-7.832, 7.843, -6.26], [-0.0, 7.863, -6.244], [-3.926, 3.922, -6.26], [-3.952, 7.874, -6.257], [0.0, 1.96, -4.852], [0.0, 5.881, -4.852], [-7.841, 5.881, -4.852], [-7.841, 9.802, -4.852], [-3.921, 1.96, -4.852], [-3.921, 5.881, -4.852], [-3.921, 9.802, -4.852], [-5.881, 9.802, -3.465], [-9.802, 5.881, -3.465], [-5.881, 1.96, -3.465], [-5.881, 5.881, -3.465], [1.96, 5.881, -3.465], [-1.96, 1.96, -3.465], [-1.96, 5.881, -3.465], [-9.802, 3.921, -2.079], [1.96, 3.921, -2.079], [-5.881, 3.921, -2.079], [-5.881, 7.841, -2.079], [1.96, 7.841, -2.079], [-1.96, 3.921, -2.079], [-1.96, 7.841, -2.079], [-3.921, 7.841, -0.693], [-7.841, 3.921, -0.693], [0.0, 7.841, -0.693], [-3.921, 3.921, -0.693], [-7.841, 7.841, -0.693], [0.0, 0.0, -0.693], [0.0, 3.921, -0.693], [-3.921, 9.802, 0.693], [-7.841, 5.881, 0.693], [-3.921, 1.96, 0.693], [-3.921, 5.881, 0.693], [-7.841, 9.802, 0.693], [0.0, 1.96, 0.693], [0.0, 5.881, 0.693], [-1.96, 5.881, 2.079], [-5.881, 1.96, 2.079], [1.96, 5.881, 2.079], [-1.96, 1.96, 2.079], [-5.881, 5.881, 2.079], [-5.881, 9.802, 2.079], [-9.802, 5.881, 2.079], [-1.96, 7.841, 3.465], [-5.881, 3.921, 3.465], [1.96, 7.841, 3.465], [-1.96, 3.921, 3.465], [-5.881, 7.841, 3.465], [-9.802, 3.921, 3.465], [1.96, 3.921, 3.465], [0.0, 3.921, 4.852], [0.0, 7.841, 4.852], [-7.841, 7.841, 4.852], [0.0, 0.0, 4.852], [-3.921, 3.921, 4.852], [-3.921, 7.841, 4.852], [-7.841, 3.921, 4.852], [0.025, 5.883, 6.251], [-3.92, 1.958, 6.24], [-7.853, 9.801, 6.254], [0.027, 1.956, 6.23], [-3.947, 5.877, 6.248], [-3.95, 9.803, 6.227], [-7.825, 5.88, 6.254], [-1.964, 5.874, 7.591], [-5.914, 2.003, 7.595], [-1.932, 1.91, 7.601], [-9.785, 5.882, 7.641], [-5.896, 9.784, 7.644], [1.972, 5.882, 7.692], [-5.89, 5.875, 7.694], [-2.012, 7.87, 8.92], [-1.928, 3.879, 8.927], [-9.802, 3.911, 9.011], [-9.754, 7.816, 9.074], [-5.901, 7.856, 9.089], [-5.924, 3.894, 9.081], [1.991, 7.857, 9.09], [-0.099, 7.915, 10.318], [-3.85, 3.838, 10.33], [-0.016, 3.879, 10.372], [-3.886, 7.901, 10.41], [-7.93, 3.908, 10.503], [-7.758, 11.719, 10.505], [-7.832, 7.833, 10.56], [-0.069, 5.929, 11.594], [-3.872, 5.855, 11.602], [-3.97, 1.925, 11.849], [0.093, 1.965, 11.852], [-3.957, 9.774, 11.91], [-7.795, 5.856, 11.96], [-7.856, 9.777, 11.998], [-1.966, 5.593, 12.961], [-1.93, 1.006, 13.021], [-5.916, 2.852, 13.029], [1.724, 6.418, 13.021], [-5.636, 5.251, 13.027], [-9.764, 6.173, 13.427], [-5.866, 9.436, 13.468], [-1.854, 3.35, 13.555], [-9.352, 7.51, 14.652], [-6.342, 8.085, 14.672], [1.038, 6.144, 14.68], [-4.978, 5.552, 14.693], [-1.97, 5.891, 14.707], [-10.484, 5.118, 14.72], [-5.195, 10.482, 14.775], [-0.514, 3.479, 14.785], [-6.135, 2.877, 14.784], [-3.171, 3.251, 14.802], [-3.546, 8.199, 14.792], [-1.723, 0.945, 14.817], [-0.63, 8.472, 14.819], [-7.722, 5.273, 14.846], [-7.971, 10.295, 14.881], [-7.793, 6.965, 15.929], [-4.927, 7.248, 15.936], [-0.461, 5.172, 15.956], [-2.041, 7.541, 15.966], [-3.38, 4.92, 15.977], [2.421, 5.382, 15.974], [-0.198, 0.189, 15.994], [-3.644, 9.8, 16.003], [-9.087, 4.349, 16.006], [0.829, 7.766, 16.01], [-4.62, 2.248, 16.015], [1.056, 2.802, 16.016], [-6.259, 4.602, 16.035], [-6.529, 9.6, 16.11], [-1.782, 2.549, 16.149], [0.922, 6.091, 17.384], [-1.96, 5.858, 17.386], [-9.268, 7.655, 17.388], [-4.852, 5.588, 17.396], [-10.588, 5.061, 17.418], [-6.416, 7.907, 17.425], [-6.146, 2.947, 17.445], [-3.543, 8.19, 17.444], [-1.687, 0.859, 17.471], [-0.648, 8.461, 17.458], [-7.722, 5.328, 17.466], [-5.104, 10.538, 17.47], [-0.39, 3.533, 17.46], [-3.281, 3.266, 17.48], [-8.004, 10.295, 17.511], [-7.786, 6.985, 18.846], [-6.49, 9.585, 18.897], [2.384, 5.398, 18.87], [-0.47, 5.177, 18.856], [-9.102, 4.374, 18.872], [-0.203, 0.196, 18.89], [0.837, 7.749, 18.865], [-2.039, 7.493, 18.842], [-4.918, 7.231, 18.841], [1.109, 2.805, 18.854], [-1.775, 2.543, 18.916], [-4.652, 2.289, 18.866], [-3.607, 9.855, 18.878], [-3.349, 4.916, 18.882], [-6.212, 4.627, 18.874], [-7.712, 5.317, 20.29], [-6.409, 7.932, 20.289], [-9.288, 7.67, 20.284], [-0.399, 3.498, 20.297], [-5.113, 10.548, 20.304], [-7.989, 10.278, 20.314], [0.898, 6.095, 20.294], [-1.969, 5.836, 20.288], [-4.843, 5.578, 20.298], [-10.59, 5.066, 20.291], [-1.712, 0.88, 20.307], [-0.666, 8.457, 20.27], [-3.539, 8.192, 20.279], [-3.276, 3.244, 20.314], [-6.151, 2.977, 20.29], [-7.802, 6.974, 21.692], [-6.496, 9.616, 21.738], [2.383, 5.414, 21.733], [-0.494, 5.14, 21.727], [-9.084, 4.355, 21.716], [-0.222, 0.172, 21.719], [0.839, 7.748, 21.704], [-2.056, 7.48, 21.694], [-4.905, 7.23, 21.7], [1.089, 2.809, 21.702], [-1.796, 2.549, 21.754], [-4.654, 2.293, 21.695], [-3.625, 9.87, 21.722], [-3.357, 4.892, 21.765], [-6.214, 4.637, 21.734]]}, "structure_relaxed_in_r2scan": {"lattice_angstrom": [[3.921, 7.841, 0.0], [-11.762, 3.921, 0.0], [3.199, -1.405, 39.175]], "species": ["N", "N", "N", "N", "N", "N", "N", "N", "N", "N", "N", "N", "N", "N", "N", "W", "W", "W", "W", "W", "W", "W", "W", "W", "W", "W", "W", "W", "W", "W", "N", "N", "N", "N", "N", "N", "N", "N", "N", "N", "N", "N", "N", "N", "N", "Si", "Si", "Si", "Si", "Si", "Si", "Si", "Si", "Ge", "Ge", "Ge", "Ge", "Ge", "Ge", "Ge", "Si", "Si", "Si", "Si", "Si", "Si", "Si", "Ge", "Ge", "Ge", "Ge", "Ge", "Ge", "Ge", "Si", "Si", "Si", "Si", "Si", "Si", "Si", "Ge", "Ge", "Ge", "Ge", "Ge", "Ge", "Ge", "Si", "Si", "Si", "Si", "Si", "Si", "Si", "Ge", "Ge", "Ge", "Ge", "Ge", "Ge", "Ge", "Si", "Si", "Si", "Si", "Si", "Si", "Si", "Ge", "Ge", "Ge", "Ge", "Ge", "Ge", "Ge", "Si", "Si", "Si", "Si", "Si", "Si", "Si", "Ge", "Ge", "Ge", "Ge", "Ge", "Ge", "Ge", "Si", "Si", "Si", "Si", "Si", "Si", "Si", "Ge", "Ge", "Ge", "Ge", "Ge", "Ge", "Ge", "Si", "Si", "Si", "Si", "Si", "Si", "Si", "Ge", "Ge", "Ge", "Ge", "Ge", "Ge", "Ge", "Si", "Si", "Si", "Si", "Si", "Si", "Si", "Ge", "Ge", "Ge", "Ge", "Ge", "Ge", "Ge", "Si", "Si", "Si", "Si", "Si", "Si", "Si", "Si", "N", "N", "N", "N", "N", "N", "N", "N", "N", "N", "N", "N", "N", "N", "N", "W", "W", "W", "W", "W", "W", "W", "W", "W", "W", "W", "W", "W", "W", "W", "N", "N", "N", "N", "N", "N", "N", "N", "N", "N", "N", "N", "N", "N", "N", "W", "W", "W", "W", "W", "W", "W", "W", "W", "W", "W", "W", "W", "W", "W", "N", "N", "N", "N", "N", "N", "N", "N", "N", "N", "N", "N", "N", "N", "N", "W", "W", "W", "W", "W", "W", "W", "W", "W", "W", "W", "W", "W", "W", "W"], "cartesian_positions_angstrom": [[-3.906, 9.777, -16.102], [2.145, 5.364, -16.099], [-2.075, 2.468, -16.108], [-6.749, 9.558, -16.064], [-4.953, 2.231, -16.026], [-9.396, 4.303, -16.019], [-0.768, 5.115, -16.047], [-3.674, 4.811, -15.97], [0.819, 2.752, -16.015], [0.523, 7.714, -15.969], [-6.512, 4.568, -15.91], [-2.366, 7.438, -15.982], [3.436, 7.956, -15.994], [-5.231, 7.131, -15.888], [-7.986, 6.928, -15.775], [-7.904, 3.57, -14.662], [-2.153, 4.084, -14.668], [0.737, 4.419, -14.663], [-8.14, 8.629, -14.598], [-5.285, 8.852, -14.634], [2.026, 6.987, -14.621], [-3.468, 1.537, -14.601], [-0.585, 1.786, -14.631], [-2.414, 9.098, -14.609], [-3.729, 6.446, -14.568], [-9.421, 5.969, -14.57], [-6.826, 11.169, -14.55], [-0.887, 6.767, -14.559], [-5.06, 3.823, -14.509], [-6.577, 6.236, -14.371], [-3.905, 9.775, -13.488], [2.086, 5.355, -13.456], [-2.062, 2.466, -13.457], [-6.754, 9.547, -13.426], [-4.965, 2.163, -13.41], [-0.773, 5.07, -13.428], [0.802, 2.75, -13.419], [0.532, 7.72, -13.342], [3.422, 7.948, -13.347], [-3.599, 4.709, -13.315], [-8.126, 7.044, -13.242], [-9.281, 4.283, -13.275], [-6.634, 4.476, -13.22], [-2.454, 7.476, -13.262], [-5.087, 7.273, -13.23], [-7.94, 4.067, -12.014], [-3.803, 7.714, -12.033], [-0.868, 4.65, -11.714], [0.848, 3.174, -11.708], [-3.195, 4.212, -11.635], [-8.585, 7.563, -11.6], [3.143, 7.728, -11.608], [0.779, 7.96, -11.602], [-3.92, 9.808, -10.721], [-3.818, 2.139, -10.56], [-7.951, 9.631, -10.549], [-3.887, 6.026, -10.332], [-7.891, 5.749, -10.3], [-0.06, 6.233, -10.208], [0.065, 1.594, -10.194], [-5.892, 9.741, -9.206], [-5.87, 2.028, -9.207], [-5.88, 5.886, -9.031], [-1.959, 2.035, -8.985], [1.952, 5.808, -8.979], [-2.006, 6.086, -8.863], [-9.765, 5.669, -8.839], [-5.898, 7.857, -7.687], [-5.862, 3.911, -7.689], [1.956, 7.843, -7.633], [-1.943, 4.004, -7.611], [-9.822, 7.759, -7.604], [-1.982, 8.031, -7.58], [-9.784, 3.724, -7.567], [-0.009, -0.02, -6.231], [-0.003, 3.922, -6.218], [-7.803, 3.885, -6.242], [-7.84, 7.842, -6.253], [0.001, 7.861, -6.234], [-3.922, 3.92, -6.254], [-3.957, 7.877, -6.243], [0.0, 1.96, -4.852], [0.0, 5.881, -4.852], [-7.841, 5.881, -4.852], [-7.841, 9.802, -4.852], [-3.921, 1.96, -4.852], [-3.921, 5.881, -4.852], [-3.921, 9.802, -4.852], [-5.881, 9.802, -3.465], [-9.802, 5.881, -3.465], [-5.881, 1.96, -3.465], [-5.881, 5.881, -3.465], [1.96, 5.881, -3.465], [-1.96, 1.96, -3.465], [-1.96, 5.881, -3.465], [-9.802, 3.921, -2.079], [1.96, 3.921, -2.079], [-5.881, 3.921, -2.079], [-5.881, 7.841, -2.079], [1.96, 7.841, -2.079], [-1.96, 3.921, -2.079], [-1.96, 7.841, -2.079], [-3.921, 7.841, -0.693], [-7.841, 3.921, -0.693], [0.0, 7.841, -0.693], [-3.921, 3.921, -0.693], [-7.841, 7.841, -0.693], [0.0, 0.0, -0.693], [0.0, 3.921, -0.693], [-3.921, 9.802, 0.693], [-7.841, 5.881, 0.693], [-3.921, 1.96, 0.693], [-3.921, 5.881, 0.693], [-7.841, 9.802, 0.693], [0.0, 1.96, 0.693], [0.0, 5.881, 0.693], [-1.96, 5.881, 2.079], [-5.881, 1.96, 2.079], [1.96, 5.881, 2.079], [-1.96, 1.96, 2.079], [-5.881, 5.881, 2.079], [-5.881, 9.802, 2.079], [-9.802, 5.881, 2.079], [-1.96, 7.841, 3.465], [-5.881, 3.921, 3.465], [1.96, 7.841, 3.465], [-1.96, 3.921, 3.465], [-5.881, 7.841, 3.465], [-9.802, 3.921, 3.465], [1.96, 3.921, 3.465], [0.0, 3.921, 4.852], [0.0, 7.841, 4.852], [-7.841, 7.841, 4.852], [0.0, 0.0, 4.852], [-3.921, 3.921, 4.852], [-3.921, 7.841, 4.852], [-7.841, 3.921, 4.852], [0.024, 5.885, 6.244], [-3.918, 1.961, 6.237], [-7.85, 9.805, 6.248], [0.024, 1.959, 6.226], [-3.953, 5.876, 6.242], [-3.939, 9.803, 6.217], [-7.828, 5.883, 6.25], [-1.967, 5.874, 7.57], [-5.909, 2.007, 7.587], [-1.931, 1.923, 7.595], [-9.787, 5.891, 7.632], [-5.884, 9.788, 7.621], [1.973, 5.891, 7.679], [-5.895, 5.887, 7.687], [-2.009, 7.866, 8.883], [-1.935, 3.895, 8.915], [-9.782, 3.912, 8.982], [-9.757, 7.831, 9.058], [-5.905, 7.873, 9.074], [-5.923, 3.905, 9.077], [1.993, 7.869, 9.085], [-0.11, 7.917, 10.28], [-3.851, 3.859, 10.31], [-0.017, 3.891, 10.342], [-3.878, 7.916, 10.363], [-7.931, 3.921, 10.493], [-7.731, 11.717, 10.459], [-7.838, 7.853, 10.54], [-0.067, 5.939, 11.574], [-3.879, 5.891, 11.574], [-3.979, 1.938, 11.802], [0.112, 1.964, 11.797], [-3.94, 9.768, 11.896], [-7.801, 5.879, 11.976], [-7.859, 9.811, 12.011], [-1.974, 5.578, 12.903], [-1.917, 1.101, 12.96], [-5.901, 2.872, 12.992], [1.71, 6.492, 12.988], [-5.632, 5.27, 12.989], [-9.788, 6.181, 13.398], [-5.857, 9.472, 13.432], [-1.881, 3.354, 13.542], [-9.364, 7.53, 14.588], [-6.336, 8.119, 14.603], [1.033, 6.183, 14.622], [-4.966, 5.576, 14.648], [-1.963, 5.927, 14.64], [-10.496, 5.133, 14.69], [-5.184, 10.522, 14.737], [-0.516, 3.496, 14.763], [-6.113, 2.931, 14.754], [-3.18, 3.284, 14.796], [-3.531, 8.238, 14.748], [-1.696, 0.958, 14.788], [-0.602, 8.518, 14.796], [-7.727, 5.288, 14.807], [-7.971, 10.338, 14.854], [-7.804, 6.98, 15.91], [-4.921, 7.286, 15.867], [-0.454, 5.211, 15.891], [-2.017, 7.584, 15.89], [-3.358, 4.968, 15.968], [2.419, 5.379, 15.888], [-0.201, 0.211, 15.991], [-3.621, 9.839, 15.977], [-9.084, 4.374, 15.973], [0.857, 7.802, 15.987], [-4.61, 2.285, 16.0], [1.056, 2.82, 15.986], [-6.245, 4.639, 15.989], [-6.522, 9.628, 16.064], [-1.786, 2.552, 16.132], [0.951, 6.086, 17.235], [-1.927, 5.942, 17.222], [-9.268, 7.68, 17.319], [-4.852, 5.654, 17.294], [-10.58, 5.078, 17.359], [-6.416, 7.922, 17.334], [-6.131, 2.985, 17.397], [-3.534, 8.231, 17.367], [-1.685, 0.867, 17.436], [-0.629, 8.491, 17.43], [-7.713, 5.338, 17.422], [-5.106, 10.564, 17.433], [-0.381, 3.556, 17.457], [-3.276, 3.326, 17.456], [-7.998, 10.305, 17.497], [-7.817, 6.998, 18.859], [-6.49, 9.557, 18.861], [2.3, 5.422, 18.8], [-0.374, 5.268, 18.752], [-9.12, 4.375, 18.827], [-0.216, 0.23, 18.897], [0.855, 7.73, 18.916], [-2.059, 7.498, 18.754], [-4.883, 7.246, 18.726], [1.12, 2.832, 18.841], [-1.801, 2.58, 18.883], [-4.647, 2.327, 18.849], [-3.641, 9.85, 18.866], [-3.476, 4.906, 19.02], [-6.131, 4.705, 18.804], [-7.721, 5.307, 20.247], [-6.385, 7.88, 20.222], [-9.305, 7.657, 20.279], [-0.511, 3.459, 20.427], [-5.153, 10.536, 20.277], [-8.03, 10.224, 20.371], [0.886, 6.075, 20.344], [-1.895, 5.899, 20.059], [-4.858, 5.426, 20.586], [-10.592, 5.101, 20.193], [-1.73, 0.864, 20.31], [-0.685, 8.437, 20.284], [-3.571, 8.18, 20.245], [-3.306, 3.215, 20.354], [-6.201, 2.95, 20.247], [-7.836, 6.903, 21.711], [-6.541, 9.548, 21.697], [2.356, 5.35, 21.713], [-0.665, 5.112, 21.719], [-9.133, 4.353, 21.661], [-0.303, 0.078, 21.727], [0.795, 7.693, 21.725], [-2.097, 7.385, 21.618], [-4.924, 7.181, 21.669], [1.031, 2.766, 21.688], [-1.843, 2.483, 21.766], [-4.726, 2.241, 21.694], [-3.671, 9.797, 21.738], [-3.425, 4.788, 21.934], [-6.348, 4.498, 21.697]]}}], "notes_on_the_results": {"notes": ["a negative interface energy may mean that the two crystals gain by reacting, or may come from where a free chemical potential was put in its range. The barrier is that of the arrangements found, and another search could give a different one", "the search could add or remove atoms at the chemical potentials given, as if from a reservoir, and the interface energy includes what that gained; had the two crystals been their only source, with pure elements left over, the same cells would give −1.23 J/m², or less if those elements reacted in turn"]}, "run_times": ["structure search with the learned potential PET-MAD, 8 runs (159 to 270 atoms): 699 to 1,356 s each on 16 vCPUs (AMD EPYC, Intel Xeon).", "r²SCAN relaxation in our DFT code (270 atoms): 1,135 s on 60 vCPUs (Intel Xeon).", "r²SCAN single point in our DFT code (270 atoms): 481 s on 60 vCPUs (AMD EPYC)."]}